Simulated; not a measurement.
{"formula": "NaIBr4", "space_group": "C2/c", "property": "Bader charges", "method": {"name": "r²SCAN+rVV10, with Bader's analysis of the density", "program": "our DFT code", "known_error": "In our tests on over 100 crystals, our DFT code's and VASP's mean charges of an element differed by 0.01 e in the median, and by about 0.3 e at most, in perchlorates, where our DFT code's match a calculation with all the electrons."}, "notes": ["Sites are numbered by element in the order of the structure's list, and are given only where an element's atoms differ by 0.05 e or more.", "A Bader charge is not an oxidation state: in a salt it's usually smaller, and in an alloy it also counts how the atoms share the space.", "Our own script averages the atoms' charges, and gives any maximum of the density on a bond between two like atoms of a non-metal or metalloid to those atoms.", "The values leave out spin–orbit coupling.", "The remaining notes are on the crystal's structure and ground state.", "The gap of a halide in r²SCAN+rVV10 is typically 25 to 35% too narrow, by our tests.", "With spin–orbit coupling a gap in r²SCAN+rVV10 is usually too narrow, so it needn't be nearer the real one than the gap without."], "caution": "The crystal's structure or ground state is in some doubt; see the notes after the results.", "values": {"mean_charges_e": {"Na": 0.87, "I": 0.82, "Br": -0.42}, "charges_of_unlike_sites_e": {"Br1": -0.48, "Br2": -0.36}, "mean_basin_volumes_Å3": {"Na": 9.6, "I": 29.6, "Br": 40.4}}, "structure": {"cell": {"a": 8.027, "b": 14.82, "c": 7.883, "beta": 118.96}, "sites": [["Na", "4e", 0, 0.0607, 0.25], ["I", "4e", 0, 0.5654, 0.25], ["Br", "8f", 0.2383, 0.0685, 0.6841], ["Br", "8f", 0.2499, 0.1915, 0.2119]], "relaxed_in": "r²SCAN+rVV10", "starting_structure": "a calculated one from the Open Quantum Materials Database"}, "ground_state": {"method": "r²SCAN+rVV10", "program": "our DFT code", "energy_above_hull_meV_per_atom": 20, "magnetic_order": "none"}, "notes_on_the_results": {"notes": ["The basins leave out 2% of the cell, where the density is under 0.001 electrons per bohr³.", "The remaining notes are on the crystal's structure and ground state.", "The crystal's relaxation moved far from the starting structure."]}, "run_times": {"this_property": ["Our DFT code, r²SCAN+rVV10 single point with Bader charges (12 atoms, 108 k-points): 19 s on 16 vCPUs (Intel Xeon)."]}}